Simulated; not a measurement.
{"material": "amorphous Ga₀.₉Y₀.₁O₁.₅ on monolayer WSe₂", "family": "amorphous insulators on monolayer channels", "design": {"channel": "WSe2", "host": "Ga", "guest": "Y", "share": 0.1, "nitrogen": 0}, "what": "one periodic stack of amorphous Ga₀.₉Y₀.₁O₁.₅ and monolayer WSe₂, with two interfaces", "formula": "Ga52W12Y6H8O91Se24", "method": "A stack is periodic, with one perfect trigonal prismatic sheet of 12 formula units between the two faces of a film of the insulator. The film was melted and quenched alone by the learned potential PET-MAD, with every mass set to 25 u, and four hydrogens on each face, which extra anions balance (two H₂O in an oxide). Restraints kept it within 21 Å, the anions apart, and each hydrogen on an anion near its face. That potential, with D3's dispersion, laid the sheet on the film and set the stack's height. Then r²SCAN+rVV10 relaxed its atoms for up to about eight steps at Γ, and r²SCAN at one other k-point lined up the sheet and the film's middle by the potentials at their atoms. The insulator's edges are medians over 6 cells of the glass alone, which PET-MAD quenched and r²SCAN relaxed. They are from PBE0 with 1/ε∞ of exact exchange, in one snapshot of PET-MAD's zero-point and 300 K vibrations. The sheet is cut from the 2H crystal, as r²SCAN+rVV10 relaxes that. Its edges are the free sheet's in HSE06, each moved as spin–orbit coupling moves r²SCAN's. The code is our DFT code, but for the crystal, the spin–orbit shifts and the glass's ε∞, which are VASP's.", "check_against_measurements": {"summary": "This method failed its check, against 20 barriers for holes by photoemission on MoS₂ and WS₂ of one or more layers. A change of insulator was 1.31 eV off (root mean square), where 0.5 was allowed and predicting no change gives 1.28. The values were 1.0 eV off, and the worst, one each of TiO₂ and ZnO, 2.5 eV. Three changes of channel on silica were 0.95 eV off, against 0.57. Six conduction edges by internal photoemission were from 0.4 eV too low to 1.4 eV too high. These figures are from before hydrogen was tethered to the anions in the melt. The channel's gap, which the barrier for electrons subtracts, is unchecked, as are the density, the permittivity and the bonds.", "properties": {}}, "caveats": ["The barriers rest on the dipoles of the film's faces, which the potential and the assumed amount of hydrogen set, and the standard errors leave that out. The potential feels no long-range field, and nothing keeps a film unpolarised. So a stack's barriers are for the film's middle, between faces whose own can differ by 2 eV. An insulator that is grown on a sheet may meet it quite differently, and its screening of the sheet's gap isn't included.", "A stack has a gap if r²SCAN gives it over 0.3 eV at its one k-point. The others are averaged in, and the mean is unsound if they are the majority.", "By our own rule, a cell is partly crystallised if its cations' strongest Bragg peak is over half a perfect crystal's. Glassy ones have 0.15 to 0.4 of it, and some lie between.", "The hybrid's gaps of these glasses can miss those of real films by about 2 eV either way. Silica's is 9.9 eV against a measured 8.9 (Afanas'ev and Stesmans, 2000).", "The quick quench leaves defects in some films, such as molecules of water, or silicon with under four anions."], "this_stack": {"electron_barrier_ev": 0.38, "hole_barrier_ev": 2.74, "r2scan_gap_at_one_k_point_ev": 1.836}, "mean_of_all_stacks": {"electron_barrier_ev": -0.143, "hole_barrier_ev": 3.255, "percent_with_a_gap": 100.0}, "partly_crystallised": false, "strongest_bragg_peak_of_the_cations": 0.214, "closest_pair_across_without_hydrogen": {"atoms": "Se–O", "angstrom": 2.82}, "hydrogens_on_no_anion": 0, "quench_ps": 15.0, "structure_from_learned_potential": {"lattice_angstrom": [[11.424, 0.0, 0.0], [-5.712, 9.894, 0.0], [0.0, 0.0, 25.864]], "sites_fractional": [["W", 0.1765, 0.6615, 0.051], ["Se", 0.8432, 0.3287, 0.9865], ["Se", 0.8435, 0.3291, 0.1152], ["W", 0.3437, 0.9957, 0.0505], ["Se", 0.011, 0.6634, 0.9869], ["Se", 0.0096, 0.6617, 0.1154], ["W", 0.1764, 0.1622, 0.0497], ["Se", 0.8457, 0.8291, 0.9876], ["Se", 0.8412, 0.8267, 0.1146], ["W", 0.3425, 0.4951, 0.0503], ["Se", 0.009, 0.1621, 0.9861], ["Se", 0.0109, 0.1627, 0.1149], ["W", 0.5097, 0.8281, 0.0509], ["Se", 0.1761, 0.4956, 0.986], ["Se", 0.1767, 0.4948, 0.1152], ["W", 0.5099, 0.3286, 0.0497], ["Se", 0.1765, 0.9948, 0.986], ["Se", 0.178, 0.9974, 0.1146], ["W", 0.6756, 0.6613, 0.0502], ["Se", 0.343, 0.3289, 0.9854], ["Se", 0.3429, 0.328, 0.1132], ["W", 0.8441, 0.9956, 0.0512], ["Se", 0.509, 0.6618, 0.9863], ["Se", 0.509, 0.6607, 0.115], ["W", 0.6771, 0.1624, 0.051], ["Se", 0.343, 0.8281, 0.9869], ["Se", 0.3433, 0.829, 0.1152], ["W", 0.8435, 0.4952, 0.0508], ["Se", 0.5106, 0.1618, 0.9862], ["Se", 0.5099, 0.163, 0.1147], ["W", 0.0109, 0.8291, 0.0513], ["Se", 0.6776, 0.496, 0.9858], ["Se", 0.6756, 0.4949, 0.1144], ["W", 0.01, 0.3292, 0.0507], ["Se", 0.6779, 0.9951, 0.9874], ["Se", 0.6766, 0.9951, 0.1153], ["Ga", 0.4192, 0.5378, 0.6107], ["O", 0.4881, 0.7693, 0.3441], ["Ga", 0.2507, 0.5739, 0.8286], ["Ga", 0.0784, 0.3352, 0.6167], ["O", 0.2897, 0.9854, 0.8304], ["O", 0.8137, 0.2211, 0.8539], ["O", 0.0944, 0.4174, 0.8152], ["Ga", 0.1057, 0.6054, 0.5634], ["O", 0.2399, 0.8689, 0.7114], ["O", 0.4303, 0.8983, 0.7836], ["O", 0.0171, 0.351, 0.4785], ["Ga", 0.7469, 0.2709, 0.5201], ["O", 0.2227, 0.785, 0.3789], ["Ga", 0.8125, 0.5859, 0.7777], ["O", 0.7434, 0.9256, 0.3866], ["O", 0.8057, 0.1523, 0.5329], ["O", 0.5363, 0.6441, 0.6676], ["Ga", 0.6236, 0.9452, 0.3446], ["O", 0.5505, 0.3287, 0.6407], ["Ga", 0.4547, 0.0318, 0.5491], ["O", 0.5092, 0.443, 0.7587], ["O", 0.1057, 0.2522, 0.7492], ["O", 0.5191, 0.9222, 0.5325], ["Ga", 0.5771, 0.3617, 0.5683], ["O", 0.2049, 0.2923, 0.3502], ["O", 0.9877, 0.6556, 0.535], ["Ga", 0.7879, 0.0926, 0.6638], ["Ga", 0.5149, 0.1289, 0.4284], ["O", 0.7221, 0.6271, 0.8293], ["Ga", 0.9273, 0.6847, 0.5962], ["O", 0.41, 0.0132, 0.6202], ["O", 0.4309, 0.6938, 0.5868], ["O", 0.6094, 0.5415, 0.4821], ["O", 0.8928, 0.9929, 0.5282], ["O", 0.356, 0.3983, 0.2215], ["O", 0.594, 0.1992, 0.5635], ["O", 0.9893, 0.4236, 0.5891], ["Ga", 0.6288, 0.1508, 0.8563], ["Y", 0.9835, 0.9821, 0.6052], ["O", 0.7316, 0.4303, 0.7407], ["O", 0.0065, 0.8772, 0.3307], ["O", 0.7179, 0.9863, 0.7197], ["O", 0.1652, 0.0297, 0.7585], ["Ga", 0.034, 0.9991, 0.2782], ["Ga", 0.6016, 0.4074, 0.3587], ["Ga", 0.1326, 0.4279, 0.7418], ["O", 0.3019, 0.5181, 0.2999], ["Ga", 0.6718, 0.6646, 0.5377], ["O", 0.0067, 0.8317, 0.8597], ["O", 0.1134, 0.1319, 0.863], ["Ga", 0.646, 0.1915, 0.2832], ["O", 0.8933, 0.2295, 0.3621], ["O", 0.7054, 0.5888, 0.3735], ["Ga", 0.7819, 0.8754, 0.7412], ["O", 0.277, 0.2428, 0.4538], ["O", 0.7125, 0.3292, 0.3399], ["Ga", 0.5523, 0.5899, 0.7994], ["Ga", 0.8879, 0.41, 0.6514], ["O", 0.5914, 0.7516, 0.7699], ["O", 0.9448, 0.9595, 0.6978], ["Ga", 0.8993, 0.2068, 0.2886], ["O", 0.4779, 0.1189, 0.2606], ["Ga", 0.1093, 0.1242, 0.7087], ["Ga", 0.3013, 0.8421, 0.6505], ["Ga", 0.3729, 0.8887, 0.8509], ["Y", 0.9885, 0.1806, 0.8224], ["O", 0.43, 0.4831, 0.4057], ["Ga", 0.4222, 0.7279, 0.5157], ["O", 0.2648, 0.3906, 0.6291], ["O", 0.71, 0.9463, 0.613], ["O", 0.2251, 0.6489, 0.5108], ["O", 0.8194, 0.3034, 0.2537], ["Ga", 0.2476, 0.088, 0.4881], ["O", 0.4032, 0.2978, 0.5419], ["O", 0.8157, 0.7529, 0.5808], ["Ga", 0.243, 0.3253, 0.2765], ["Ga", 0.4515, 0.7744, 0.7451], ["Ga", 0.9107, 0.08, 0.379], ["Ga", 0.0462, 0.6899, 0.8457], ["O", 0.3447, 0.5098, 0.5068], ["O", 0.7961, 0.7082, 0.7292], ["O", 0.035, 0.4173, 0.6859], ["O", 0.4441, 0.3215, 0.3204], ["O", 0.912, 0.5235, 0.8677], ["Ga", 0.3394, 0.9999, 0.7576], ["O", 0.2814, 0.0678, 0.3629], ["Ga", 0.5638, 0.3129, 0.7687], ["O", 0.4807, 0.1549, 0.7273], ["O", 0.9629, 0.1652, 0.6443], ["Ga", 0.0747, 0.5975, 0.3808], ["O", 0.846, 0.5447, 0.6448], ["Ga", 0.4193, 0.4123, 0.4792], ["O", 0.9593, 0.9233, 0.2174], ["O", 0.4479, 0.7513, 0.4451], ["O", 0.6236, 0.7829, 0.512], ["Ga", 0.1871, 0.4895, 0.4761], ["Ga", 0.9779, 0.189, 0.5054], ["Ga", 0.5459, 0.1715, 0.6562], ["O", 0.2228, 0.7097, 0.8582], ["O", 0.2101, 0.1368, 0.2659], ["O", 0.189, 0.1284, 0.6479], ["O", 0.0427, 0.8345, 0.6318], ["O", 0.1057, 0.2473, 0.5585], ["O", 0.2946, 0.5975, 0.758], ["O", 0.5319, 0.9871, 0.8846], ["O", 0.7413, 0.4287, 0.5293], ["O", 0.7006, 0.0654, 0.2918], ["Ga", 0.2498, 0.2272, 0.5861], ["O", 0.9173, 0.4768, 0.4216], ["O", 0.9979, 0.6697, 0.7771], ["O", 0.4498, 0.8351, 0.6799], ["Y", 0.6116, 0.7064, 0.4208], ["O", 0.6941, 0.8028, 0.8915], ["O", 0.1776, 0.6875, 0.6234], ["Ga", 0.288, 0.4762, 0.3689], ["Ga", 0.8293, 0.8098, 0.8515], ["O", 0.9421, 0.0737, 0.3087], ["O", 0.112, 0.9435, 0.4502], ["O", 0.4134, 0.5749, 0.8493], ["O", 0.9886, 0.0996, 0.4411], ["O", 0.8312, 0.5915, 0.2798], ["Ga", 0.876, 0.465, 0.2886], ["Ga", 0.8187, 0.3093, 0.3984], ["Ga", 0.9503, 0.9348, 0.4706], ["O", 0.3915, 0.053, 0.4843], ["O", 0.512, 0.0013, 0.3836], ["O", 0.9833, 0.7034, 0.393], ["Ga", 0.3267, 0.2506, 0.3849], ["O", 0.7366, 0.2264, 0.6591], ["O", 0.0713, 0.3139, 0.2569], ["O", 0.6959, 0.2152, 0.4501], ["Y", 0.6495, 0.5332, 0.6768], ["O", 0.1997, 0.543, 0.4063], ["O", 0.5088, 0.2847, 0.4131], ["O", 0.8727, 0.9488, 0.8048], ["Ga", 0.1355, 0.8901, 0.3835], ["O", 0.1697, 0.053, 0.551], ["Ga", 0.1389, 0.0082, 0.8318], ["Y", 0.0305, 0.823, 0.7129], ["O", 0.819, 0.767, 0.4581], ["O", 0.5673, 0.2547, 0.8334], ["Ga", 0.8724, 0.6924, 0.338], ["Ga", 0.556, 0.8001, 0.6375], ["Ga", 0.7044, 0.962, 0.5393], ["O", 0.034, 0.513, 0.318], ["Ga", 0.3569, 0.1392, 0.2969], ["Ga", 0.3874, 0.8076, 0.3918], ["O", 0.5723, 0.5282, 0.5875], ["Y", 0.8436, 0.5896, 0.4661], ["H", 0.093, 0.4072, 0.2618], ["H", 0.3855, 0.5978, 0.2902], ["H", 0.3948, 0.3426, 0.2134], ["H", 0.0304, 0.9351, 0.1945], ["H", 0.8548, 0.3198, 0.8547], ["H", 0.8607, 0.5281, 0.8965], ["H", 0.4608, 0.6238, 0.8804], ["H", 0.6823, 0.8795, 0.8852]]}, "structure_after_r2scan": {"lattice_angstrom": [[11.424, 0.0, 0.0], [-5.712, 9.894, 0.0], [0.0, 0.0, 25.864]], "sites_fractional": [["W", 0.2122, 0.6738, 0.0449], ["Se", 0.8802, 0.342, 0.9806], ["Se", 0.8802, 0.3424, 0.1097], ["W", 0.3796, 0.0086, 0.044], ["Se", 0.0467, 0.6755, 0.9802], ["Se", 0.0462, 0.6748, 0.1097], ["W", 0.2123, 0.1743, 0.0438], ["Se", 0.882, 0.8424, 0.9811], ["Se", 0.8787, 0.8403, 0.1089], ["W", 0.3789, 0.5076, 0.0444], ["Se", 0.0446, 0.1751, 0.9801], ["Se", 0.0474, 0.1751, 0.1097], ["W", 0.5466, 0.8419, 0.0446], ["Se", 0.2122, 0.5078, 0.9799], ["Se", 0.2136, 0.5078, 0.1098], ["W", 0.5473, 0.3419, 0.0433], ["Se", 0.2125, 0.0077, 0.9793], ["Se", 0.214, 0.0095, 0.1091], ["W", 0.7125, 0.6743, 0.0441], ["Se", 0.379, 0.3413, 0.979], ["Se", 0.3806, 0.3406, 0.1075], ["W", 0.8797, 0.0088, 0.0451], ["Se", 0.5449, 0.6741, 0.9801], ["Se", 0.5459, 0.6741, 0.1091], ["W", 0.7134, 0.1753, 0.0452], ["Se", 0.378, 0.8397, 0.9806], ["Se", 0.3796, 0.8421, 0.109], ["W", 0.8797, 0.5088, 0.0447], ["Se", 0.5484, 0.1753, 0.9795], ["Se", 0.5458, 0.1757, 0.1089], ["W", 0.0476, 0.842, 0.0449], ["Se", 0.7143, 0.5092, 0.9792], ["Se", 0.7118, 0.5077, 0.1088], ["W", 0.0467, 0.3417, 0.0451], ["Se", 0.714, 0.0098, 0.981], ["Se", 0.7127, 0.0081, 0.1099], ["Ga", 0.4196, 0.544, 0.6165], ["O", 0.4787, 0.7694, 0.3454], ["Ga", 0.241, 0.564, 0.8326], ["Ga", 0.0745, 0.333, 0.6189], ["O", 0.2883, 0.9814, 0.8315], ["O", 0.8055, 0.2165, 0.8538], ["O", 0.0818, 0.4104, 0.8194], ["Ga", 0.0984, 0.5986, 0.5642], ["O", 0.234, 0.8678, 0.7109], ["O", 0.4203, 0.8877, 0.7839], ["O", 0.0232, 0.3576, 0.4819], ["Ga", 0.7401, 0.2712, 0.5205], ["O", 0.2137, 0.7843, 0.3801], ["Ga", 0.812, 0.5786, 0.7864], ["O", 0.7338, 0.9287, 0.3866], ["O", 0.8025, 0.154, 0.5305], ["O", 0.5377, 0.6438, 0.673], ["Ga", 0.6124, 0.9467, 0.3453], ["O", 0.5448, 0.3237, 0.6438], ["Ga", 0.4501, 0.031, 0.5506], ["O", 0.5044, 0.4377, 0.7625], ["O", 0.0927, 0.2446, 0.7523], ["O", 0.5169, 0.925, 0.5318], ["Ga", 0.5726, 0.3612, 0.5714], ["O", 0.1917, 0.2916, 0.3522], ["O", 0.9823, 0.6496, 0.5358], ["Ga", 0.7826, 0.0868, 0.6614], ["Ga", 0.5055, 0.1286, 0.4296], ["O", 0.7167, 0.6324, 0.8331], ["Ga", 0.9185, 0.6786, 0.5964], ["O", 0.4089, 0.0079, 0.6222], ["O", 0.4485, 0.7027, 0.5892], ["O", 0.6053, 0.543, 0.4836], ["O", 0.892, 0.9948, 0.527], ["O", 0.3225, 0.3816, 0.2187], ["O", 0.5897, 0.1982, 0.5653], ["O", 0.982, 0.4181, 0.5917], ["Ga", 0.6214, 0.1475, 0.8612], ["Y", 0.9811, 0.9811, 0.6046], ["O", 0.7283, 0.4274, 0.7459], ["O", 0.9934, 0.8813, 0.3358], ["O", 0.6914, 0.9442, 0.7068], ["O", 0.1617, 0.0268, 0.7594], ["Ga", 0.0164, 0.9915, 0.2792], ["Ga", 0.5845, 0.407, 0.3605], ["Ga", 0.1204, 0.4201, 0.7458], ["O", 0.297, 0.5167, 0.301], ["Ga", 0.6573, 0.661, 0.5407], ["O", 0.0058, 0.8333, 0.8588], ["O", 0.1123, 0.1291, 0.8643], ["Ga", 0.6318, 0.194, 0.2835], ["O", 0.8777, 0.2287, 0.3622], ["O", 0.6933, 0.5883, 0.3722], ["Ga", 0.7743, 0.8623, 0.741], ["O", 0.2688, 0.2414, 0.4562], ["O", 0.7007, 0.3347, 0.3403], ["Ga", 0.5466, 0.5849, 0.8028], ["Ga", 0.882, 0.4066, 0.6538], ["O", 0.5816, 0.746, 0.775], ["O", 0.9387, 0.9547, 0.6981], ["Ga", 0.8824, 0.2068, 0.2887], ["O", 0.4637, 0.1201, 0.2615], ["Ga", 0.1008, 0.1198, 0.7106], ["Ga", 0.2955, 0.8347, 0.6512], ["Ga", 0.3688, 0.882, 0.8517], ["Y", 0.9818, 0.1743, 0.8269], ["O", 0.4238, 0.4826, 0.4067], ["Ga", 0.4231, 0.7308, 0.5183], ["O", 0.262, 0.3943, 0.6301], ["O", 0.7114, 0.949, 0.6093], ["O", 0.2263, 0.6517, 0.5143], ["O", 0.8037, 0.3069, 0.2542], ["Ga", 0.2408, 0.0862, 0.4902], ["O", 0.4007, 0.3005, 0.5438], ["O", 0.8147, 0.7518, 0.576], ["Ga", 0.2229, 0.3215, 0.2773], ["Ga", 0.4395, 0.7604, 0.7467], ["Ga", 0.9015, 0.0822, 0.3779], ["Ga", 0.0457, 0.693, 0.8455], ["O", 0.3452, 0.5123, 0.508], ["O", 0.7908, 0.7015, 0.7334], ["O", 0.0266, 0.4151, 0.6896], ["O", 0.4277, 0.3182, 0.3221], ["O", 0.8855, 0.528, 0.8573], ["Ga", 0.3338, 0.9936, 0.7584], ["O", 0.2694, 0.0657, 0.3639], ["Ga", 0.559, 0.3078, 0.7725], ["O", 0.4785, 0.1506, 0.7302], ["O", 0.9608, 0.165, 0.6487], ["Ga", 0.0653, 0.5957, 0.3826], ["O", 0.8378, 0.5398, 0.6463], ["Ga", 0.4157, 0.4114, 0.4802], ["O", 0.9345, 0.8961, 0.2223], ["O", 0.4398, 0.7496, 0.4467], ["O", 0.6231, 0.785, 0.5101], ["Ga", 0.1912, 0.4966, 0.4769], ["Ga", 0.977, 0.1914, 0.5056], ["Ga", 0.5401, 0.1664, 0.6588], ["O", 0.2154, 0.704, 0.8598], ["O", 0.1907, 0.1322, 0.2675], ["O", 0.1847, 0.1299, 0.6501], ["O", 0.033, 0.8292, 0.6318], ["O", 0.0973, 0.2397, 0.5618], ["O", 0.2846, 0.5862, 0.762], ["O", 0.5299, 0.978, 0.8841], ["O", 0.7345, 0.4286, 0.5312], ["O", 0.6859, 0.0676, 0.2922], ["Ga", 0.248, 0.2289, 0.5885], ["O", 0.9095, 0.4754, 0.4249], ["O", 0.9986, 0.6707, 0.7767], ["O", 0.4326, 0.8148, 0.6813], ["Y", 0.6056, 0.7086, 0.4208], ["O", 0.7291, 0.8501, 0.8968], ["O", 0.1694, 0.6813, 0.6243], ["Ga", 0.2822, 0.4766, 0.37], ["Ga", 0.831, 0.8171, 0.852], ["O", 0.9284, 0.0745, 0.307], ["O", 0.1051, 0.9435, 0.4522], ["O", 0.4021, 0.5636, 0.8523], ["O", 0.9818, 0.1024, 0.4396], ["O", 0.84, 0.6098, 0.2789], ["Ga", 0.8634, 0.4688, 0.2894], ["Ga", 0.8061, 0.3123, 0.398], ["Ga", 0.9409, 0.9355, 0.468], ["O", 0.3858, 0.0538, 0.4862], ["O", 0.5009, 0.0005, 0.385], ["O", 0.9746, 0.7007, 0.3944], ["Ga", 0.3103, 0.2449, 0.3863], ["O", 0.7306, 0.2196, 0.6621], ["O", 0.0559, 0.3218, 0.2612], ["O", 0.6862, 0.2175, 0.4507], ["Y", 0.6446, 0.5265, 0.6823], ["O", 0.1948, 0.5459, 0.407], ["O", 0.4969, 0.2834, 0.4148], ["O", 0.8661, 0.9493, 0.8022], ["Ga", 0.1263, 0.8888, 0.3855], ["O", 0.1726, 0.0539, 0.5545], ["Ga", 0.1411, 0.0089, 0.8323], ["Y", 0.0241, 0.8182, 0.7132], ["O", 0.8142, 0.7691, 0.452], ["O", 0.5624, 0.253, 0.8377], ["Ga", 0.8633, 0.6952, 0.3405], ["Ga", 0.569, 0.8096, 0.6455], ["Ga", 0.7021, 0.9635, 0.5372], ["O", 0.0194, 0.5101, 0.32], ["Ga", 0.3407, 0.1384, 0.2971], ["Ga", 0.3779, 0.8055, 0.3938], ["O", 0.5692, 0.5276, 0.5919], ["Y", 0.8363, 0.5923, 0.4682], ["H", 0.0767, 0.413, 0.2713], ["H", 0.3778, 0.5982, 0.2905], ["H", 0.3297, 0.3083, 0.2039], ["H", 0.9201, 0.8049, 0.2233], ["H", 0.8481, 0.3148, 0.8512], ["H", 0.8327, 0.523, 0.8875], ["H", 0.4274, 0.5728, 0.8887], ["H", 0.6748, 0.8798, 0.8783]]}, "definitions": "The barrier for holes is the channel's valence edge less the insulator's, and that for electrons is the insulator's conduction edge less the channel's. By our own rule, the glass's valence edge passes over one filled level for every 20 anions, which in oxides usually puts it 0.2 to 0.7 eV under the highest, and with nitrogen can put it further. Its conduction edge passes over up to as many empty levels that are spread over fewer than ten atoms.", "run_times": ["r²SCAN and HSE06 on the channel in our DFT code, 2 runs (3 to 12 atoms): 24 to 45 s each on 16 vCPUs (AMD EPYC, Intel Xeon).", "melt, quench and vibrations of the glass with PET-MAD, 6 runs (120 atoms): 2,027 to 2,249 s each on 4 vCPUs (AMD EPYC).", "r²SCAN relaxation of the glass in our DFT code, 6 runs (120 atoms): 120 to 262 s each on 16 vCPUs (AMD EPYC).", "levels of the glass in our DFT code, once with HSE06 and twice with dielectric-dependent PBE0, 6 runs (120 atoms): 415 to 576 s each on 16 vCPUs (AMD EPYC, Intel Xeon).", "melt and quench of the film with PET-MAD, 16 runs (157 atoms): 1,183 to 3,235 s each on 4 vCPUs (AMD EPYC, Intel Xeon).", "relaxation of the sheet on the film with PET-MAD and D3, 16 runs (193 atoms): 450 to 908 s each on 4 vCPUs (AMD EPYC).", "r²SCAN+rVV10 relaxation of the stack in our DFT code, 16 runs (193 atoms): 82 to 272 s each on 16 vCPUs (AMD EPYC, Intel Xeon)."]}